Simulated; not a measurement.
{"formula": "MgMnV(PO4)2F2", "space_group": "P1", "property": "magnetic ordering temperature, exchange couplings and magnons", "method": {"name": "r²SCAN+U (U = 1.7 eV on Mn and 1 eV on V) fit to collinear orders' energies, with a classical Monte Carlo", "program": "The DFT code and UppASD 6.0.2", "known_error": "On oxides and fluorides with a U it was mostly too low, and came within a quarter of the measured ordering temperature for 7 of 9 in our first test but only 1 of 11 in a second, where it gave 0.1 to 2 times the measured one, and it was far too high for a ferromagnetic iodide."}, "notes": ["The couplings are from the energies of collinear orders, with the relaxed crystal held. 27 runs were made, in cells of up to 30 atoms. The k-meshes have 60 to 120 points.", "The magnons are from linear spin-wave theory without anisotropy.", "The Curie–Weiss temperature is much rougher than an ordering temperature, and can have the wrong sign where couplings compete.", "A coupling's neighbours are the number of such pairs that an atom of its first site has, on average.", "With a U the couplings and magnons may still be too strong. Classical spins order too low, which can hide that in the temperature.", "The remaining notes are on the crystal's structure and ground state.", "In our tests on oxides, the gap in r²SCAN with a U missed measured ones by 0.5 eV on average, and was about as often too wide as too narrow.", "r²SCAN+U can choose the wrong magnetic order, or give one to a crystal that really has none."], "caution": "The crystal's structure or ground state is in some doubt; see the notes after the results.", "structure": {"cell": {"a": 5.265, "b": 5.277, "c": 7.464, "alpha": 105.65, "beta": 109.98, "gamma": 97.18}, "sites": [["Mg", "1a", 0, 0, 0], ["Mn", "1a", 0.411, 0.0818, 0.7997], ["V", "1a", -0.0662, 0.5943, 0.3315], ["P", "1a", 0.3063, 0.6287, 0.0582], ["P", "1a", 0.5715, 0.5413, 0.5961], ["O", "1a", 0.1118, 0.7366, 0.1668], ["O", "1a", 0.2737, 0.4823, 0.4372], ["O", "1a", 0.2501, 0.7733, 0.9007], ["O", "1a", 0.2192, 0.3184, 0.9714], ["O", "1a", 0.6019, 0.3645, 0.7243], ["O", "1a", 0.68, 0.8409, 0.7302], ["O", "1a", 0.6146, 0.7227, 0.1986], ["O", "1a", 0.7584, 0.4771, 0.4705], ["F", "1a", 0.078, -0.0619, 0.5223], ["F", "1a", 0.7995, 0.2394, 0.112]], "relaxed_in": "r²SCAN+U (U = 1.7 eV on Mn and 1 eV on V)", "starting_structure": "a calculated one from the Materials Project"}, "values": {"neel_temperature_K": 31, "mean_field_temperature_K": 55, "curie_weiss_temperature_K": 3.7, "model_keeps_the_order": true, "magnon_bandwidth_meV": 33, "fastest_magnon_speed_km_per_s": 2.7, "slowest_magnon_speed_km_per_s": 0.76, "mean_spins_with_what_they_induce_μB": {"Mn": 5.0, "V": 1.0}, "chief_couplings": [{"pair": "Mn–V", "distance_Å": 3.56, "neighbours": 1, "spins": "opposed", "J_meV": -5.35}, {"pair": "Mn–V", "distance_Å": 3.94, "neighbours": 1, "spins": "opposed", "J_meV": -0.32}, {"pair": "Mn–V", "distance_Å": 5.16, "neighbours": 1, "spins": "opposed", "J_meV": 0.62}, {"pair": "Mn–V", "distance_Å": 5.47, "neighbours": 1, "spins": "parallel", "J_meV": 4.95}, {"pair": "Mn–V", "distance_Å": 5.67, "neighbours": 1, "spins": "parallel", "J_meV": 1.1}, {"pair": "Mn–V", "distance_Å": 6.08, "neighbours": 1, "spins": "parallel", "J_meV": 3.28}, {"pair": "Mn–V", "distance_Å": 6.28, "neighbours": 1, "spins": "parallel", "J_meV": 0.87}, {"pair": "Mn–Mn", "distance_Å": 5.27, "neighbours": 2, "spins": "parallel", "J_meV": -0.8}, {"pair": "Mn–Mn", "distance_Å": 5.27, "neighbours": 2, "spins": "opposed", "J_meV": 0.28}, {"pair": "Mn–Mn", "distance_Å": 6.97, "neighbours": 2, "spins": "opposed", "J_meV": -0.23}, {"pair": "Mn–Mn", "distance_Å": 7.46, "neighbours": 2, "spins": "opposed", "J_meV": 0.23}, {"pair": "V–V", "distance_Å": 6.97, "neighbours": 2, "spins": "opposed", "J_meV": 0.25}, {"pair": "V–V", "distance_Å": 7.46, "neighbours": 2, "spins": "opposed", "J_meV": -0.24}]}, "ground_state": {"method": "r²SCAN+U", "program": "dft", "energy_above_hull_meV_per_atom": 61, "magnetic_order": "antiferromagnetic"}, "notes_on_the_results": {"notes": ["They are fitted to E = −Σ J e·e over pairs of unit vectors, so a positive J favours parallel spins. There are 16 couplings, out to 7.5 Å, which take in those of longer bonds. Of the couplings, 3 are too small to tell from none, and taken as none. The fit has no separate term for 3 bonds within that reach, the shortest at 7.13 Å, so their couplings are either missing or taken in by others. The fit misses the energies by 0.06 meV per spin, where those energies span 15 meV per spin.", "All of one atom's couplings add up to: Mn +13.1, V +15.2 meV. In such a sum each counts as positive where it favours this order. In the model, parallel spins lie 4.8 meV per spin above this order, with the structure held.", "In the model this order is stable against every small turn, so no spiral, canting or other order lies lower.", "With the same couplings, quantum spins that all had one S would have mean-field and Curie–Weiss temperatures (S + 1)/S times as large as these classical ones. But the model's moments differ in size, and if the real spins do too, no such factor holds.", "The remaining notes are on the crystal's structure and ground state.", "The crystal's relaxation moved far from the starting structure.", "Another structure of this formula, one from the Materials Project in space group P-1, lies 6 meV per atom below the crystal."]}, "run_times": {"this_property": ["r²SCAN+U single point, 27 runs (spin-polarised): from 10 s (15 atoms, 120 k-points) to 1.9 min (30 atoms, 72 k-points) on 16 vCPUs, summing to 24 min.", "UppASD, classical Heisenberg Monte Carlo temperature scan with the model's ground state and spin waves (4 spins and 26 couplings per cell, supercells of some thousands of spins): 19 s on 16 vCPUs (AMD EPYC).", "Together these used 6.4 vCPU-hours."]}}